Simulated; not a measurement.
{"material": "amorphous Ge₃₉Sb₂₈Se₂₀Te₁₃", "nominal_atomic_percent": {"Ge": 39.0, "Sb": 28.0, "Se": 20.0, "Te": 13.0}, "how_its_cells_were_made": "A learned potential (a NEP) cooled 6 melts of about 100 atoms (starting temperature 1200 K) at 0.7 K/ps, under 0.3 GPa, and another, PET-MAD, annealed them. VASP, in r²SCAN+rVV10 without spin, then relaxed each glass's atoms and volume at 0 K. The melts were cooled under a load, which was chosen to bring six trial glasses near their measured densities. So fast a quench leaves more disorder than a real glass has, and the composition may really crystallise or unmix.", "cells": 6, "density": {"method": "The volume that VASP's r²SCAN+rVV10 gave after the learned potential's quench.", "known_error": "It was about 4% under the measured density in 32 chalcogenide glasses and films.", "g_per_cm3": 5.39}, "thermal_conductivity": {"method": "Calculated by the harmonic theory of Allen and Feldman, in r²SCAN+rVV10 without spin, by our plane-wave PAW DFT code. That relaxed each cell's atoms again at its volume, to 0.003 eV/Å, and found its force constants by perturbation theory, at 300 eV and Γ. They were interpolated to 4×4×4 wavevectors, with the long-ranged forces of the Born charges. Those forces are left out in cells 1, 2, 4, 5 and 6, where the filled and empty levels at that k-point, which may be a defect's, lie within 0.5 eV, and the levels there are smeared by 0.05 eV. A mode's diffusivity sums its couplings to the others by the heat flux, and we gave that sum's delta function a Gaussian's standard deviation of 0.37 to 0.38 meV, which is four spacings of the lower half of the modes. The modes have Bose–Einstein statistics, and the structure is frozen at every temperature. Anharmonicity, the long free paths of sound waves, any electrons' heat and a film's interfaces are left out.", "known_error": "It usually reads low, and it failed its check on changes. For about 35 chalcogenide glasses and films at room temperature, it gave a median of about 0.75 of the measured value, and 0.6 to 1.15 for eight in ten. Most bulk selenides read about 0.7, as did Ge₂Sb₂Te₅, the best-measured film, while one laboratory's films and two Te-rich glasses mostly read high. It followed the changes among bulk Ge–Ga–Se glasses, but among like tellurides it did worse than assuming none. Other temperatures are unchecked, and many such glasses soften or crystallise below 600 K.", "numerical_tests": "In tests on about ten chalcogenide cells, another k-point moved the value at 300 K by up to 4%, and the recommended 500 eV by about 1% at most. Leaving out the Born charges' forces lowered it by 2 to 6%. VASP's force constants, with our own sum, gave 7% more in one cell. Twice the atoms moved GeSe₂'s by −1 ± 3%.", "cautions": ["Some of these results are doubtful; see the notes after them."], "at_300_k_w_per_m_k": 0.165, "its_standard_error_over_the_cells": 0.006, "by_cell_at_300_k_w_per_m_k": {"1": 0.171, "2": 0.172, "3": 0.171, "4": 0.155, "5": 0.181, "6": 0.142}, "thermal_diffusivity_at_300_k_mm2_per_s": 0.121, "by_temperature_w_per_m_k": {"100 K": 0.152, "150 K": 0.16, "200 K": 0.163, "250 K": 0.164, "300 K": 0.165, "400 K": 0.166, "500 K": 0.167, "600 K": 0.167}, "notes_on_the_results": {"cautions": ["In cell 2, some interpolated modes away from Γ are imaginary, and are left out."]}}, "minimum_thermal_conductivity": {"method": "Cahill and Pohl's formula, for comparison, with the speeds of sound from Voigt's averages of VASP's r²SCAN+rVV10 elastic constants. For those a learned potential proposed how the ions follow a strain.", "known_error": "It reads high. For about 35 chalcogenides, the value at 300 K was a median 1.3 times the measured one, and 1.1 to 2.1 for eight in ten. Such cells' Young's moduli average about 14% under the measured ones, so the speeds are probably a little low.", "longitudinal_and_transverse_speeds_km_per_s": [2.77, 1.55], "at_300_k_w_per_m_k": 0.34, "at_high_temperature_w_per_m_k": 0.34}, "thermodynamics": {"method": "Our harmonic sums over the same r²SCAN+rVV10 modes of our DFT code, at constant volume.", "known_error": "They weren't checked against measurements. They leave out anharmonicity, expansion, the glass transition and the configurational entropy.", "heat_capacity_j_per_g_k": {"100 K": 0.194, "150 K": 0.226, "200 K": 0.24, "250 K": 0.248, "300 K": 0.252, "400 K": 0.257, "500 K": 0.259, "600 K": 0.26}, "vibrational_entropy_at_300_k_j_per_k_and_mole_of_atoms": 42.5, "zero_point_energy_mev_per_atom": 24.0}, "vibrations": {"method": "Our sums over the same harmonic r²SCAN+rVV10 modes and Allen–Feldman diffusivities of our DFT code, with the cells pooled. A participation ratio is 1 where all atoms share a mode's energy equally.", "known_error": "They weren't checked against measurements. In four cells of various glasses, VASP's wavenumbers agreed within about 5 cm⁻¹ (root mean square). So small a cell describes the lowest band poorly, and overstates a localised mode's participation ratio.", "columns": ["per cent of the modes", "their mean diffusivity in mm²/s", "per cent of the conductivity at 300 K", "their mean participation ratio at Γ", "per cent of the infrared intensity at Γ, by the Born charges of cell 3"], "by_wavenumber_per_cm": {"0 to 20": [1.4, 0.717, 8.6, 0.21, 0.6], "20 to 40": [7.9, 0.318, 21.6, 0.41, 3.7], "40 to 60": [12.1, 0.236, 24.5, 0.47, 6.3], "60 to 80": [13.4, 0.18, 20.5, 0.48, 10.0], "80 to 100": [10.6, 0.119, 10.6, 0.42, 7.2], "100 to 120": [6.1, 0.072, 3.7, 0.28, 11.1], "120 to 140": [6.6, 0.057, 3.2, 0.24, 8.0], "140 to 160": [7.1, 0.038, 2.2, 0.21, 5.3], "160 to 180": [6.0, 0.028, 1.4, 0.17, 7.7], "180 to 200": [6.4, 0.025, 1.3, 0.15, 11.5], "200 to 220": [6.5, 0.019, 1.0, 0.11, 11.1], "220 to 240": [5.7, 0.016, 0.7, 0.1, 11.2], "240 to 260": [4.7, 0.013, 0.5, 0.1, 2.5], "260 to 280": [3.9, 0.006, 0.2, 0.07, 2.8], "280 to 300": [1.3, 0.004, 0.0, 0.04, 0.9], "300 to 320": [0.1, 0.003, 0.0, 0.03, 0.0]}}, "run_times": ["r²SCAN+rVV10 relaxation, perturbation theory and Allen–Feldman sums in our DFT code, 5 runs (100 atoms): 930 to 1,355 s each on 16 vCPUs (AMD EPYC).", "r²SCAN+rVV10 relaxation, perturbation theory with a field and Allen–Feldman sums in our DFT code (100 atoms): 1,410 s on 16 vCPUs (AMD EPYC)."]}